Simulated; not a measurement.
{"formula": "FrLuHgS3", "space_group": "Cmcm", "property": "refractive index and optical absorption", "method": {"name": "r²SCAN+rVV10 by independent particles, moved to HSE06's gap, without excitons, local fields, phonons or spin–orbit coupling", "program": "dft", "known_error": "In our tests on 54 crystals with direct gaps over 1.2 eV, it missed the refractive index measured below the gap by 3% on average, while Abbe numbers were about a quarter too high, and absorption near the edge was often only half the measured."}, "notes": ["If p, d or f levels of Hg form a band edge, spin–orbit coupling mixes them, which can shrink the spread between polarisations.", "The onsets share the error of HSE06's gap. In our tests on 150 semiconductors to which it gave 1 to 4 eV, HSE06 missed the measured gap by 0.3 eV on average, and was up to about 1 eV too narrow in ionic ones.", "The remaining notes are on the crystal's structure and ground state.", "Nearly all the compounds of Fr from which the hull is built are copies of like elements' compounds, so a missing competing phase is likelier than usual.", "The gap in r²SCAN+rVV10 is typically 20 to 30% too narrow, by our tests."], "structure": {"cell": {"a": 4.044, "b": 15.748, "c": 10.547}, "sites": [["Fr", "4c", 0, 0.2641, 0.25], ["Lu", "4a", 0, 0, 0], ["Hg", "4c", 0, 0.5574, 0.25], ["S", "4c", 0, 0.9497, 0.25], ["S", "8f", 0, 0.3856, 0.5339]], "relaxed_in": "r²SCAN+rVV10", "starting_structure": "a guess, made by putting other elements into a structure that a learned potential had relaxed, and scaling its cell"}, "values": {"refractive_index_at_long_wavelengths": 2.3, "electronic_permittivity": 5.31, "refractive_index_at_589_nm": 2.43, "refractive_index_at_589_nm_by_polarisation": {"along a": 2.4, "along b": 2.31, "along c": 2.56}, "birefringence_at_long_wavelengths": 0.197, "birefringence_at_589_nm": 0.245, "abbe_number": 13, "onset_of_direct_absorption_at_1_per_μm_eV": 3.01, "onset_above_band_gap_eV": 0.1, "onset_of_direct_absorption_at_10_per_μm_eV": 3.94, "direct_absorption_at_589_nm_per_μm": 0, "efficiency_of_an_ideal_solar_cell_0.5_μm_thick_by_direct_absorption_percent": 4.6}, "ground_state": {"method": "r²SCAN+rVV10", "program": "dft", "energy_above_hull_meV_per_atom": 19, "magnetic_order": "none"}, "notes_on_the_results": {"notes": ["Every transition is moved up by 0.61 eV, which makes the least direct gap 2.91 eV, as in HSE06. That is also its band gap.", "The transition across r²SCAN+rVV10's least direct gap, at Γ, is allowed: its Kane energy 2|p|²/m is 1.56 eV, as a mean over polarisations (4.7 along a, 0.00 along b and 0.00 along c). Another strong transition lies only 0.12 eV higher, and isn't counted.", "Some polarisation reaches 1 per μm at 2.93 eV, and at 3.11 eV all of them do, a spread of 0.18 eV. By axis, it is first reached at 2.93 eV along a, 3.11 eV along b and 3.03 eV along c.", "Up to 10 eV, the mean ε₂, smoothed by 0.1 eV, has peaks of 8.1 at 5.6 eV, 6.6 at 6.3 eV and 5.7 at 7.9 eV.", "Sunlight (AM1.5G) offers 2.4 mA/cm² above the band gap of 2.91 eV, of which a film 500 nm thick on a mirror, with no reflection at its front, absorbs 1.9. With only the radiative loss of a perfect absorber with that gap, a film's efficiency would be 4.6%."]}, "run_times": {"this_property": ["HSE06 single point (12 atoms, 48 k-points): 38 s on 16 vCPUs (Intel Xeon).", "r²SCAN+rVV10 single point with independent-particle optics, 2 runs (12 atoms, 81 k-points): 1.9 min (1 k-point for the optics, 33 empty bands) and 22 min (70 empty bands, k·p interpolation between the k-points) on 4 vCPUs (Intel Xeon).", "Together these used 1.7 vCPU-hours."]}}